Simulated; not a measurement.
{"formula": "Rb3NaPu2O9", "space_group": "P-3m1", "property": "refractive index and optical absorption", "method": {"name": "r²SCAN by independent particles, moved to HSE06's gap, without excitons, local fields, phonons or spin–orbit coupling", "program": "dft", "known_error": "We have no test on magnets, and in our tests on 54 other crystals with direct gaps over 1.2 eV, it missed the refractive index measured below the gap by 3% on average."}, "notes": ["In a magnet one shift for all transitions is crude, and those within an ion's own shell, which colour many such crystals, are missing. With Pu, spin–orbit coupling could lower the edge by anything from almost nothing to about 1.2 eV, and no value from this spectrum is corrected for that. If p, d or f levels of Pu form a band edge, spin–orbit coupling mixes them, which can brighten a weak or forbidden transition, though not one that parity forbids, and can shrink the spread between polarisations. r²SCAN misplaces the f levels of Pu, so the transitions from or to them are unreliable.", "Spin–orbit coupling, which is left out, splits a partly filled f shell, and may change the gap and this spectrum markedly.", "The onsets share the error of HSE06's gap. We have no test on such magnets, and in our tests on four magnetic dioxides of actinides HSE06 missed the measured gap by 0.3 eV on average.", "The remaining notes are on the crystal's structure and ground state.", "A partly filled 5f shell has several states in r²SCAN, and a calculation can end in one that is up to 0.1 eV per atom above the lowest, with another gap and another ranking of the magnetic orders.", "r²SCAN puts the filled 5f levels of plutonium too high and the empty ones too low, so the real gap may be much wider than r²SCAN's, as it was by 1.5 to 2 eV in our tests of three dioxides.", "With spin–orbit coupling a gap in r²SCAN is usually too narrow, so it needn't be nearer the real one than the gap without.", "r²SCAN can choose the wrong magnetic order, or give one to a crystal that really has none."], "caution": "The crystal's structure or ground state is in some doubt; see the notes after the results.", "structure": {"cell": {"a": 6.078, "c": 7.519}, "sites": [["Rb", "1a", 0, 0, 0], ["Rb", "2d", "1/3", "2/3", 0.3487], ["Na", "1b", 0, 0, 0.5], ["Pu", "2d", "1/3", "2/3", 0.8411], ["O", "3e", 0.5, 0, 0], ["O", "6i", 0.1846, 0.8154, 0.6949]], "relaxed_in": "r²SCAN", "starting_structure": "a calculated one from the Alexandria database"}, "values": {"refractive_index_at_long_wavelengths": 2.18, "electronic_permittivity": 4.74, "refractive_index_at_589_nm": 2.35, "refractive_index_at_589_nm_by_polarisation": {"across c": 2.34, "along c": 2.35}, "birefringence_at_long_wavelengths": 0.007, "birefringence_at_589_nm": 0.014, "abbe_number": 7.3, "onset_of_direct_absorption_at_1_per_μm_eV": 2.84, "onset_above_band_gap_eV": 0.04, "onset_of_direct_absorption_at_10_per_μm_eV": 3.13, "direct_absorption_at_589_nm_per_μm": 0, "efficiency_of_an_ideal_solar_cell_0.5_μm_thick_by_direct_absorption_percent": 6.4}, "ground_state": {"method": "r²SCAN", "program": "dft", "energy_above_hull_meV_per_atom": 48, "magnetic_order": "antiferromagnetic"}, "notes_on_the_results": {"notes": ["Every transition is moved up by 1.14 eV, which makes the least direct gap 2.81 eV, as in HSE06. That is also its band gap, to within 0.02 eV.", "The transition across r²SCAN's least direct gap, at A, is weak: its Kane energy 2|p|²/m is 0.05 eV, as a mean over polarisations (0.01 across c and 0.12 along c). Several states lie at each end, and the Kane energy is summed over those at one end. No transition at that point up to 3.0 eV higher has a mean Kane energy of 1 eV.", "Some polarisation reaches 1 per μm at 2.81 eV, and at 2.93 eV all of them do, a spread of 0.11 eV. By axis, it is first reached at 2.93 eV across c and 2.81 eV along c.", "Up to 10 eV, the mean ε₂, smoothed by 0.1 eV, has peaks of 5.4 at 3.4 eV, 6.4 at 6.0 eV and 6.4 at 7.6 eV.", "Sunlight (AM1.5G) offers 3.1 mA/cm² above the band gap of 2.80 eV, of which a film 500 nm thick on a mirror, with no reflection at its front, absorbs 2.8. With only the radiative loss of a perfect absorber with that gap, a film's efficiency would be 6.4%.", "The remaining notes are on the crystal's structure and ground state.", "The ground state's moments on plutonium are the spins alone, without the orbital moments that spin–orbit coupling brings. The real moments on plutonium, and their order, may be quite different, or they may vanish."]}, "run_times": {"this_property": ["HSE06 single point with band energies (15 atoms, 36 k-points, bands at 3 k-points, spin-polarised): 3.4 min on 16 vCPUs (Intel Xeon).", "PBEsol+U single point, 2 runs (15 atoms, 18 k-points, spin-polarised): 16 to 34 s each on 4 vCPUs (Intel Xeon).", "PBEsol+U search for the lowest filling of the orbitals (15 atoms, 18 k-points, spin-polarised, light settings): 26 s on 4 vCPUs (Intel Xeon).", "HSE06 single point (15 atoms, 36 k-points, spin-polarised): 93 s on 16 vCPUs (Intel Xeon).", "r²SCAN single point with independent-particle optics, 2 runs (15 atoms, 144 k-points, spin-polarised): 2.5 min (1 k-point for the optics, 47 empty bands) and 30 min (74 empty bands, k·p interpolation between the k-points) on 4 vCPUs (Intel Xeon).", "Together these used 3.6 vCPU-hours."]}}